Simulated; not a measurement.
{"formula": "NaLiMgO2", "space_group": "P3m1", "property": "relaxed structure and formation energy", "method": {"name": "r²SCAN", "program": "dft", "known_error": "On oxides and halides in our tests, it missed measured formation enthalpies by 0.07 eV per atom and volumes by 1% on average. Its competing phases and elements may have used any of our builds. Put on one zero, their energies agreed within 0.13 meV per atom in nine of ten, but about one magnetic run in fifty ended in another state."}, "notes": ["A learned potential took the relaxation's first steps, and DFT finished it. No distortion of lower symmetry was looked for, except any that an order of spins or orbitals brings, so the crystal may be unstable against one.", "The hull is built from a list of measured and predicted phases of these elements, in the same method. Most of those were relaxed by a learned potential and then loosely by DFT, which in a few left the potential's cell as it was.", "A label such as O1 counts that element's sites, in the structure's order.", "The formation energy is relative to bcc Na, bcc Li, hcp Mg and O₂ molecules.", "Our list of phases has no other structure of this formula, so none was compared.", "The gap in r²SCAN is typically 20 to 30% too narrow, by our tests."], "values": {"formation_energy_eV_per_atom": -2.153, "energy_above_hull_meV_per_atom": 37, "cohesive_energy_eV_per_atom": 4.16, "band_gap_eV": 3.71, "gap_is_direct": true, "least_direct_gap_eV": 3.71, "density_g_per_cm3": 2.64, "volume_Å3_per_atom": 10.85, "magnetic_order": "none", "dimensions_of_bonding": 3, "is_polar": true, "nearest_neighbours_Å": {"Li–O": 1.91, "Mg–O": 1.97, "Na–O": 2.41}, "neighbours": {"Na": "6 O (3 at 2.41 and 3 at 2.58 Å) and 3 Li at 2.56 Å [NaO₆ octahedron, angles 79 to 97°]", "Li": "4 O (3 at 1.91 and 1 at 2.33 Å) [LiO₄, with angles of 97 and 118°]", "Mg": "4 O (1 at 1.97 and 3 at 1.99 Å) [MgO₄ tetrahedron]", "O1": "3 Mg at 1.99 Å, 1 Li at 2.33 Å and 3 Na at 2.58 Å", "O2": "3 Li at 1.91 Å, 1 Mg at 1.97 Å and 3 Na at 2.41 Å"}, "shortest_distances_of_other_pairs_Å": {"Li–Mg": 2.57, "Na–Mg": 3.01, "Na–Na": 3.29, "Li–Li": 3.29, "Mg–Mg": 3.29}, "lowest_mixture_of_other_formulas": [{"formula": "MgO", "space_group": "Fm-3m", "share_of_atoms": 0.4, "formation_energy_eV_per_atom": -2.973, "structure_is_from": "the Materials Project"}, {"formula": "Li2O", "space_group": "Fm-3m", "share_of_atoms": 0.3, "formation_energy_eV_per_atom": -1.982, "structure_is_from": "the Materials Project"}, {"formula": "Na2O", "space_group": "Fm-3m", "share_of_atoms": 0.3, "formation_energy_eV_per_atom": -1.356, "structure_is_from": "the Materials Project"}], "energy_above_that_mixture_meV_per_atom": 37}, "structure": {"cell": {"a": 3.289, "c": 5.791}, "sites": [["Na", "1a", 0, 0, 0], ["Li", "1b", "1/3", "2/3", 0.2968], ["Mg", "1c", "2/3", "1/3", 0.5958], ["O", "1b", "1/3", "2/3", 0.699], ["O", "1c", "2/3", "1/3", 0.2556]], "relaxed_in": "r²SCAN", "before_relaxation": {"source": "a calculated one, made by putting other elements into a structure from the Materials Project or the Crystallography Open Database and relaxing it with the learned potential PET-OMat", "space_group": "P3m1", "cell": {"a": 3.32, "c": 5.942}, "sites": [["Na", "1a", 0, 0, 0], ["Li", "1b", "1/3", "2/3", 0.2983], ["Mg", "1c", "2/3", "1/3", 0.5947], ["O", "1b", "1/3", "2/3", 0.6981], ["O", "1c", "2/3", "1/3", 0.2584]]}}, "notes_on_the_results": {"notes": ["Through its 6 O, Na shares edges with 6 Na, 3 Li and 3 Mg, and corners with 6 Li and 6 Mg. Through its 4 O, Li shares edges with 3 Na and 3 Mg, and corners with 6 Na and 6 Li (Li–O–Li 118°). Through its 4 O, Mg shares edges with 3 Na and 3 Li, and corners with 6 Na and 6 Mg (Mg–O–Mg 111°).", "No moments survive from a start with parallel spins.", "The band gap is direct, at Γ."]}, "run_times": {"relaxation_and_ground_state": ["r²SCAN single point, 2 runs (5 atoms): 7 s (196 k-points, spin-polarised) and 7 s (847 k-points) on 4 vCPUs (Intel Xeon).", "r²SCAN relaxation (5 atoms, 196 k-points, 5 steps): 7 s on 4 vCPUs (Intel Xeon).", "r²SCAN single point with band energies, 2 runs (5 atoms, 196 k-points): 8 s (bands at 3 k-points) and 12 s (bands at 139 k-points) on 4 vCPUs (Intel Xeon).", "Together these used 2.7 vCPU-minutes."]}}